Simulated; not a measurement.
{"formula": "ZnMn3F8", "space_group": "C222", "property": "lattice thermal conductivity", "of": {"temperature_K": 300}, "method": {"name": "the phonons' Boltzmann equation with three-phonon, four-phonon and isotope scattering but none by spins, and wave-like tunnelling between branches, on forces from r²SCAN+U", "program": "The DFT code, phono3py 4.13 and FourPhonon 1.3, with our own scripts for the force constants", "known_error": "In our test of r²SCAN near 300 K on 7 crystals with such strongly damped phonons, it was typically a factor of 1.4 from the measured value, and mostly too low. None of those was a metal or a magnet, or held hydrogen."}, "notes": ["The crystal is taken as perfectly ordered, and any mixing of its elements on one kind of site, as in a solid solution, would usually lower the conductivity, and greatly if their masses differ widely.", "The conductivity is a mean over directions, for the perfect lattice as it is at 0 K, whether or not that survives to this temperature.", "The force constants were fitted to the forces in 118 randomly displaced supercells, with Born charges found by perturbation theory with PBEsol+U, on the crystal as relaxed in that, with a U of 3.9 eV on Mn.", "The strongest bonds set the cubic forces' share, which says little of a loosely held atom.", "The carriers' medians are weighted by the heat that each mode carries, and that of the free path needn't be the product of the other two. These medians follow whichever modes still carry the heat, so more scattering can raise them.", "Branches are counted from the lowest at each wavevector.", "The phonons' mesh has 810 wavevectors, and a listed mode's share of the heat is that of all its equivalent wavevectors together. The modes nearest Γ also stand for the longer waves that the mesh misses, so their shares, and those of the lowest frequencies, depend on the mesh.", "Tunnelling between branches is in the conductivity, and is left out of the shares of the heat and of the medians.", "An element's sites are numbered in the order in which the structure lists them.", "The heat capacity and the diffusivity too are the vibrations' alone.", "Wavevectors q are in the reciprocal axes of the conventional cell. After ≡ comes the shortest equivalent one.", "The remaining notes are on the crystal's structure and ground state.", "In our tests on five chlorides and bromides, the gap in r²SCAN with a U was up to 1.5 eV too narrow. We have tested no fluoride, whose gap may be several eV too narrow.", "r²SCAN+U can choose the wrong magnetic order, or give one to a crystal that really has none."], "caution": "Some of these results are doubtful; see the notes after them.", "structure": {"cell": {"a": 5.61, "b": 9.978, "c": 6.242}, "sites": [["Zn", "2a", 0, 0, 0], ["Mn", "2d", 0, 0, 0.5], ["Mn", "4k", 0.25, 0.25, 0.2466], ["F", "4g", 0, 0.2066, 0], ["F", "4h", 0, 0.2136, 0.5], ["F", "8l", 0.2346, 0.0348, 0.2411]], "relaxed_in": "r²SCAN+U (U = 1.7 eV on Mn)", "starting_structure": "a calculated one from the Alexandria database"}, "values": {"conductivity_W_per_m_K": 3.0, "conductivity_by_axis_W_per_m_K": {"a": 3.0, "b": 3.3, "c": 2.8}, "isotopically_pure_conductivity_W_per_m_K": 3.0, "conductivity_in_100_nm_grains_W_per_m_K": 2.6, "conductivity_by_axis_within_one_100_nm_grain_W_per_m_K": {"a": 2.6, "b": 2.8, "c": 2.4}, "frequency_below_which_heat_is_carried_in_100_nm_grains_cm-1": {"50%": 57, "90%": 165}, "percent_of_heat_by_the_lowest_three_branches_in_100_nm_grains": 67, "lattice_thermal_diffusivity_mm2_per_s": 1.2, "isochoric_heat_capacity_MJ_per_m3_K": 2.49, "heat_carriers": {"median_free_path_nm": 12, "median_speed_km_per_s": 2.1, "median_lifetime_ps": 5.2, "percent_of_heat_capacity_that_carries_half_the_heat": 2.4}, "frequency_below_which_heat_is_carried_cm-1": {"50%": 51, "90%": 154}, "percent_of_heat_by_frequency_cm-1": {"0 to 25": 13, "25 to 50": 36, "50 to 75": 21, "75 to 100": 10, "100 to 125": 5, "125 to 150": 4, "150 to 175": 3, "175 to 200": 2, "200 to 225": 0, "over 225": 5}, "percent_of_heat_by_branch": {"1": 30, "2": 24, "3": 18, "4": 5, "5": 4, "6": 2, "7 to 36": 16}, "modes_that_carry_the_most_heat": [{"branch": 3, "at": "q = (0, 0, 1/9)", "equivalent_wavevectors": 2, "frequency_cm-1": 33, "speed_km_per_s": 5.5, "lifetime_ps": 15, "percent_of_heat": 1.7}, {"branch": 1, "at": "q = (1/9, 1/5, 1/9)", "equivalent_wavevectors": 8, "frequency_cm-1": 21, "speed_km_per_s": 2.0, "lifetime_ps": 27, "percent_of_heat": 1.4}, {"branch": 3, "at": "q = (0, 1/5, 0)", "equivalent_wavevectors": 2, "frequency_cm-1": 29, "speed_km_per_s": 4.3, "lifetime_ps": 16, "percent_of_heat": 1.4}, {"branch": 1, "at": "q = (1/9, 0, 0)", "equivalent_wavevectors": 2, "frequency_cm-1": 16, "speed_km_per_s": 2.4, "lifetime_ps": 55, "percent_of_heat": 1.4}, {"branch": 3, "at": "q = (1/9, 1/5, 0)", "equivalent_wavevectors": 4, "frequency_cm-1": 40, "speed_km_per_s": 3.9, "lifetime_ps": 12, "percent_of_heat": 1.3}, {"branch": 3, "at": "q = (1/9, 0, 0)", "equivalent_wavevectors": 2, "frequency_cm-1": 26, "speed_km_per_s": 3.7, "lifetime_ps": 21, "percent_of_heat": 1.3}, {"branch": 2, "at": "q = (0, 1/5, 1/9)", "equivalent_wavevectors": 4, "frequency_cm-1": 24, "speed_km_per_s": 2.6, "lifetime_ps": 24, "percent_of_heat": 1.2}, {"branch": 2, "at": "q = (1/9, 1/5, 1/9)", "equivalent_wavevectors": 8, "frequency_cm-1": 27, "speed_km_per_s": 2.2, "lifetime_ps": 19, "percent_of_heat": 1.2}], "heat_capacity_weighted_anharmonic_linewidth_percent_of_frequency": 4.6, "cubic_forces_at_classical_thermal_displacements_percent_of_harmonic": 24, "four_phonon_percent_of_heat_carrying_phonons_scattering": 14, "tunnelling_percent_of_conductivity": 15}, "ground_state": {"method": "r²SCAN+U", "program": "dft", "energy_above_hull_meV_per_atom": 82, "magnetic_order": "ferrimagnetic", "kind_of_order_is_decided_in_this_method": false}, "notes_on_the_results": {"notes": ["The forces are those of the ferrimagnetic state that was calculated, at 0 K. Its spins then have less symmetry than the crystal, so the fit averages the force constants over their domains, and misses the harmonic forces by 0.8%. Heat that the spins carry is left out, and so is their scattering of phonons. That scattering would lower the lattice's part, above all where the spins are disordered. In our test at 300 K, MnF₂, MnO and MnTe, and NiO and Fe₂O₃ with a U, came out at 0.7 to 1.4 times their measured conductivities, but Cr₂O₃ at 3.4 times.", "The conductivity would be 14% higher without four-phonon scattering, and 2% lower in the relaxation-time approximation.", "Our own correction for the longest sound waves, which phono3py's mesh samples poorly, gives 7% of the conductivity.", "The grains' walls are taken to scatter every phonon. The conductivity in grains includes 0.46 W/(m K) of tunnelling, which was calculated again with the walls' scattering added to the modes' widths. The values by axis within one grain include tunnelling.", "Tunnelling isn't calculated again for the mean values without four-phonon scattering and with one isotope of each element, but is held at 0.46 W/(m K).", "By the fitted force constants, the lowest optical mode at Γ is 59 cm⁻¹, with 66% of its kinetic energy on Mn (54% on Mn2 and 12% on Mn1), 23% on F (14% on F3) and 11% on Zn; and the lowest mode of the waves that double the cell, at the zone-boundary point q = (1, 0, 0) ≡ (0, 1, 0), is 9 cm⁻¹, with 63% of its kinetic energy on Mn (63% on Mn2) and 37% on F (15% on F2 and 13% on F1). Under 40 cm⁻¹ the fit can be off by tens of cm⁻¹, and can hide a weak instability. A mode can be low because its atoms are heavy, so these shares needn't show which atom is held most loosely.", "At 300 K its phonons are strongly damped. Heat then also shifts their frequencies, which is left out, and can change the value by a third or more.", "In its harmonic spectrum, by frozen waves, a mode at Γ or on the zone's boundary is too soft, beside the calculation's noise, to be sure of its frequency or that it's real.", "The remaining notes are on the crystal's structure and ground state.", "The magnetic order is undecided, since the lowest states are too close to rank with confidence.", "The gap depends on the order: in r²SCAN+U and on the same k-points, another state, with opposed spins and no net moment, has a gap that is 0.13 eV wider."]}, "run_times": {"this_property": ["Drawing of randomly displaced supercells: 2 s on 4 vCPUs (AMD EPYC).", "r²SCAN+U single point, 118 runs (spin-polarised): from 7 s (36 atoms, 2×2×2 k-mesh) to 46 s (48 atoms, 9 k-points) on 16 vCPUs, summing to 30 min.", "r²SCAN+U single point, 4 runs (36 atoms, 6 k-points, spin-polarised): 27 to 30 s each on 4 vCPUs (AMD EPYC), summing to 1.9 min.", "PBEsol+U single point (12 atoms, 72 k-points, spin-polarised): 15 s on 4 vCPUs (AMD EPYC).", "PBEsol+U single point (12 atoms, 240 k-points, spin-polarised): 8 s on 16 vCPUs (AMD EPYC).", "PBEsol+U relaxation (12 atoms, 72 k-points, spin-polarised, 5 steps): 10 s on 16 vCPUs (AMD EPYC).", "PBEsol+U single point with band energies, 2 runs (12 atoms, 240 k-points, spin-polarised): 13 s (bands at 20 k-points) and 22 s (bands at 122 k-points) on 16 vCPUs (AMD EPYC).", "PBEsol+U DFPT permittivity and Born charges with their ground state (12 atoms, 60 k-points, further k-points of its own for the field's response, spin-polarised): 28 s on 16 vCPUs (AMD EPYC).", "phono3py and FourPhonon, phonon Boltzmann transport with three-phonon scattering and randomly sampled four-phonon processes, after a fit of force constants to given forces (12 atoms, 810 three-phonon q-points): 5.1 min on 16 vCPUs (AMD EPYC).", "Together these used 9.8 vCPU-hours."]}}